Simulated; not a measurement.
{"formula": "Y2Bi4S9", "space_group": "P-3c1", "property": "band gap", "method": {"name": "HSE06, without phonons or spin–orbit coupling, but for the values that name the coupling", "program": "dft", "known_error": "In our tests on 56 compounds of Tl, Pb or Bi, HSE06 without spin–orbit coupling missed the measured gap by 0.5 eV on average, and was usually too wide."}, "notes": ["The change that spin–orbit coupling makes to the gap is from HSE06 made self-consistent with it.", "HSE06's band edges weren't searched for again with the coupling, so its gap with that may really be narrower.", "The gap with the coupling is the one to compare with measurement.", "In our tests on 16 gaps under 4 eV, HSE06 with the coupling was 0.2 eV narrower than measured on average, and it can be 1 eV narrower in an ionic crystal."], "caution": "The crystal's structure or ground state is in some doubt; see the notes after the results.", "values": {"band_gap_eV": 2.16, "gap_type": "direct", "valence_top_at": "Γ", "conduction_bottom_at": "Γ", "least_direct_gap_eV": 2.16, "band_gap_with_spin_orbit_eV": 1.15, "least_direct_gap_with_spin_orbit_eV": 1.15}, "structure": {"cell": {"a": 7.016, "c": 18.613}, "sites": [["Y", "4c", 0, 0, 0.1494], ["Bi", "4d", "1/3", "2/3", 0.0175], ["Bi", "4d", "1/3", "2/3", 0.3143], ["S", "6f", 0.2919, 0, 0.25], ["S", "12g", 0.035, 0.3605, 0.9161]], "relaxed_in": "r²SCAN+rVV10", "starting_structure": "a calculated one from the Alexandria database"}, "ground_state": {"method": "r²SCAN+rVV10", "program": "dft", "energy_above_hull_meV_per_atom": 52, "band_gap_eV": 1.84, "band_gap_with_spin_orbit_eV": 0.92, "magnetic_order": "none"}, "notes_on_the_results": {"notes": ["The remaining notes are on the crystal's structure and ground state.", "The ground state's band edges weren't searched for again with spin–orbit coupling, so its gap with that may be too wide."]}, "run_times": {"this_property": ["HSE06 single point with band energies (30 atoms, 36 k-points, bands at 3 k-points): 66 s on 32 vCPUs (AMD EPYC).", "HSE06 single point (30 atoms, 9 k-points): 21 s on 16 vCPUs (AMD EPYC).", "HSE06+SOC single point (30 atoms, 9 k-points): 68 s on 32 vCPUs (AMD EPYC).", "Together these used 77 vCPU-minutes."]}}